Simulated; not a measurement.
{"material": "amorphous SiO₂/largely crystalline HfO₂ with an oxide layer of 75% Li and 25% Al", "family": "dipole layers between amorphous silica and largely crystalline hafnia", "design": {"dopant": "Al", "codopant": "Li", "share": 75}, "added_cations_1e14_per_cm2": {"Al": 1.81, "Li": 5.44}, "method": "Learned potentials made this structure. NEP89 quenched the two films, and PET-MAD relaxed them, and then, with every mass set to 25 u, melted the middle of the stack at 5000 K, held it at 3200 K for 4.5 ps, cooled it to 1400 K in 9 ps and then to 100 K, and relaxed it. r²SCAN at 500 eV (PAW, Γ point, dipole correction) then relaxed it for up to 12 steps, towards 0.12 eV/Å. Atoms tagged 0 stayed where the potentials put them, and those tagged 2 moved as one body. The undoped stacks' and crystalline oxides' values were calculated beforehand in the DFT code, with the same PAW files. A threshold shift is the vacuum step of a blank, which is the same stack with a layer of HfO₂, less this stack's.", "check_against_measurements": "This method missed its check: for six elements, differences between mean shifts were 0.32 V off, where 0.25 was allowed and predicting no change gives 0.44. That supports a large change's direction, and not its size. The other quantities are unchecked. Measured with Al alone, in other stacks: +40 mV for each 10¹⁴/cm² (Suarez-Segovia et al., IEEE Electron Device Letters), and +0.12 V for 0.56 nm of its oxide (Zheng et al., IEEE Transactions on Electron Devices, 2022). No measured shift was compared for Li.", "limits": "There is no silicon channel, gate metal or fixed charge, and the layer was put at the interface by hand. The potentials have no explicit long-range electrostatics. PET-MAD's energies favour large dipoles more than r²SCAN's do, so it probably exaggerates differences between layers. The slab's free faces can set its gap. The melt's height is fixed by an assumed volume for each oxide, which the added thickness mostly repeats.", "note": "This is one small glass. Its step scatters from glass to glass by 0.6 to 1.2 V, depending on the layer, so only the mean of many is a prediction. A state's shares are as the DFT code divides it among the atoms, and another division would give other shares.", "zero_of_the_shifts": "The blank only adds HfO₂ to HfO₂, which should shift nothing, yet its vacuum step lies 0.26 ± 0.05 V from that of the stack with no layer, for an unknown cause. So the zero of these shifts is unsure by about that much, and those from the blank were mostly more negative than the measured ones.", "threshold_shift_of_all_cells_V": {"mean": -0.633, "standard_error": 0.081, "cells": 126, "mean_from_the_stack_with_no_layer": -0.372}, "r2SCAN": {"vacuum_step_hafnia_less_silica_eV": -1.19, "slab_gap_eV": 3.754, "highest_filled_state_shares": {"Si": 0.03, "O": 0.95, "Hf": 0.01, "Li": 0.01, "Al": 0.0}, "lowest_empty_state_shares": {"Si": 0.0, "O": 0.39, "Hf": 0.61, "Li": 0.0, "Al": 0.0}, "threshold_shift_V": -0.214, "largest_force_left_eV_per_angstrom": 0.099, "dopants": {"Al": {"effective_coordination_number": 4.62, "oxygen_bond_angstrom": 1.823, "share_of_its_oxygens_on_Si": 0.3, "share_of_its_oxygens_on_Hf": 0.7}, "Li": {"effective_coordination_number": 3.49, "oxygen_bond_angstrom": 2.025, "share_of_its_oxygens_on_Si": 0.88, "share_of_its_oxygens_on_Hf": 0.31}}, "Si_O_Si_bridges": 41, "oxygens_on_one_Si": 14, "O_O_bonds": 0}, "structure_from_the_learned_potentials": {"cell_angstrom": [10.5, 10.5, 28.0], "elements": "Si O Si O O Si Si O Si O O O O Si O Si O O O O Si O Si O O Si Si Si O O O O Si O O Si O O O Si O O O Si O Si O O O O O O O Si Si O O O O O O O Si Si Si O Si O O Si O O O Hf O O O Hf Hf O Hf O O O O O O O O O O Hf O O O Hf O O O Hf O O O O O Hf O O O Hf O Hf O Hf Hf O Hf O O O O O Hf Hf O Hf Hf O O O Hf O Hf Hf O O Hf O O O Hf O Hf Hf Li O Li O Li O Li Li Al O Li O Al O", "tags": "00001100011011111111101000011110101011010100110101001100111000000000110012211121221212212221111111212211222122122122121112221111221221122122211111111111111111", "positions_angstrom": [[4.75, 7.036, 8.768], [2.42, 5.132, 6.022], [0.911, 1.338, 6.287], [9.968, 1.146, 5.518], [7.178, 1.0, 12.795], [7.126, 5.508, 9.346], [4.015, 5.354, 6.4], [6.361, 6.863, 8.978], [9.177, 10.267, 5.951], [10.25, 7.89, 10.0], [4.867, 1.631, 11.733], [8.077, 5.046, 8.121], [0.73, 3.625, 15.049], [3.872, 0.748, 10.82], [5.95, 4.517, 9.907], [1.513, 9.426, 14.554], [3.01, 4.302, 10.529], [10.49, 9.083, 15.123], [4.441, 0.684, 9.312], [2.1, 8.874, 9.554], [1.75, 4.694, 9.515], [4.184, 5.686, 8.009], [3.026, 8.37, 10.822], [8.884, 2.545, 8.233], [4.571, 6.675, 5.612], [6.017, 2.934, 6.375], [1.333, 4.062, 6.616], [6.489, 1.787, 11.605], [1.384, 9.15, 12.978], [9.732, 7.687, 12.966], [3.648, 9.755, 11.399], [9.097, 10.41, 7.591], [9.891, 3.916, 14.173], [2.568, 8.235, 5.631], [2.452, 1.561, 10.626], [8.727, 3.839, 7.26], [9.176, 10.189, 13.231], [6.837, 1.284, 10.062], [7.56, 3.459, 6.171], [9.274, 8.776, 14.083], [10.188, 4.301, 6.623], [7.058, 3.279, 11.845], [1.618, 2.688, 5.781], [0.97, 7.788, 8.984], [1.545, 6.229, 9.139], [8.498, 1.1, 13.772], [4.386, 8.223, 7.708], [9.405, 2.46, 13.347], [6.209, 0.022, 7.627], [9.951, 0.858, 10.018], [0.701, 8.116, 7.449], [10.209, 9.089, 5.431], [0.752, 3.702, 10.482], [2.119, 3.062, 11.23], [6.171, 10.5, 5.997], [0.667, 1.459, 7.887], [7.781, 5.65, 10.876], [5.424, 5.316, 12.53], [4.217, 7.43, 10.214], [5.818, 1.536, 5.536], [7.659, 10.104, 5.421], [1.819, 3.884, 8.137], [4.148, 8.184, 6.085], [5.887, 1.155, 8.737], [1.2, 8.951, 6.145], [4.926, 4.071, 5.983], [9.696, 1.158, 8.477], [5.078, 9.391, 5.496], [10.355, 5.146, 13.201], [6.443, 4.737, 11.493], [1.77, 10.483, 6.157], [5.759, 2.565, 7.946], [2.146, 0.306, 15.085], [4.284, 2.518, 22.154], [0.284, 9.521, 20.566], [6.755, 4.24, 18.909], [3.524, 3.726, 15.342], [5.274, 9.595, 18.389], [6.95, 7.767, 21.052], [2.605, 5.495, 13.616], [4.287, 6.016, 22.153], [3.141, 0.768, 22.576], [9.005, 2.127, 17.608], [5.583, 7.766, 22.524], [1.522, 6.002, 16.912], [0.286, 6.02, 20.566], [5.534, 9.52, 20.568], [8.184, 0.976, 15.305], [0.331, 4.267, 22.521], [8.06, 2.517, 20.763], [8.062, 6.018, 20.761], [2.811, 4.382, 17.031], [6.714, 7.861, 18.838], [1.409, 9.358, 17.146], [3.876, 9.472, 16.866], [5.476, 6.056, 18.338], [2.255, 7.962, 14.992], [1.073, 0.722, 18.831], [8.39, 4.268, 22.574], [0.278, 6.011, 18.472], [5.532, 2.519, 20.567], [3.142, 7.768, 22.575], [1.834, 2.502, 17.177], [1.482, 7.704, 18.956], [0.281, 2.516, 20.563], [9.536, 2.516, 22.151], [3.14, 4.268, 22.579], [4.11, 6.117, 16.742], [5.582, 4.267, 22.523], [9.539, 9.517, 22.154], [6.565, 9.737, 16.889], [9.535, 6.016, 22.151], [0.334, 0.769, 22.523], [7.931, 4.029, 17.02], [1.699, 4.268, 21.05], [2.812, 9.519, 20.764], [2.504, 0.543, 17.044], [5.535, 6.017, 20.566], [8.083, 8.236, 15.023], [8.896, 9.931, 17.601], [1.484, 4.305, 18.95], [8.393, 0.77, 22.578], [4.286, 9.518, 22.153], [6.949, 0.768, 21.052], [7.038, 6.031, 16.988], [0.023, 9.328, 18.499], [7.821, 8.122, 16.994], [6.596, 2.462, 16.874], [2.81, 2.519, 20.765], [2.813, 6.017, 20.764], [5.473, 2.486, 18.504], [5.582, 0.769, 22.525], [1.699, 0.767, 21.049], [2.829, 7.728, 17.124], [4.275, 4.162, 18.367], [8.061, 9.518, 20.77], [1.701, 7.768, 21.05], [6.696, 0.784, 18.933], [8.392, 7.765, 22.578], [0.333, 7.769, 22.522], [6.948, 4.268, 21.05], [9.563, 4.479, 18.124], [1.236, 6.932, 13.356], [0.236, 2.639, 18.421], [10.209, 9.254, 11.57], [2.174, 2.873, 12.767], [1.284, 0.41, 9.642], [8.664, 4.221, 15.204], [3.666, 5.721, 11.91], [9.515, 7.517, 18.021], [4.546, 5.253, 14.323], [9.7, 2.427, 11.192], [2.224, 3.865, 14.172], [4.235, 7.743, 18.648], [9.302, 6.75, 11.349], [4.11, 0.989, 18.309], [7.789, 0.82, 17.037], [2.321, 7.224, 11.7]]}, "structure_after_r2SCAN": {"cell_angstrom": [10.5, 10.5, 28.0], "elements": "Si O Si O O Si Si O Si O O O O Si O Si O O O O Si O Si O O Si Si Si O O O O Si O O Si O O O Si O O O Si O Si O O O O O O O Si Si O O O O O O O Si Si Si O Si O O Si O O O Hf O O O Hf Hf O Hf O O O O O O O O O O Hf O O O Hf O O O Hf O O O O O Hf O O O Hf O Hf O Hf Hf O Hf O O O O O Hf Hf O Hf Hf O O O Hf O Hf Hf O O Hf O O O Hf O Hf Hf Li O Li O Li O Li Li Al O Li O Al O", "tags": "00001100011011111111101000011110101011010100110101001100111000000000110012211121221212212221111111212211222122122122121112221111221221122122211111111111111111", "positions_angstrom": [[4.75, 7.036, 8.768], [2.42, 5.132, 6.022], [0.911, 1.338, 6.287], [9.968, 1.146, 5.518], [7.305, 1.001, 12.752], [7.131, 5.513, 9.344], [4.015, 5.354, 6.4], [6.361, 6.863, 8.978], [9.177, 10.267, 5.951], [10.233, 7.918, 9.964], [4.932, 1.593, 11.751], [8.077, 5.046, 8.121], [0.827, 3.612, 14.963], [3.919, 0.732, 10.834], [5.964, 4.519, 9.916], [1.734, 9.492, 14.388], [3.061, 4.301, 10.488], [10.723, 9.1, 14.982], [4.449, 0.695, 9.313], [2.106, 8.867, 9.561], [1.771, 4.694, 9.512], [4.184, 5.686, 8.009], [3.033, 8.368, 10.83], [8.884, 2.545, 8.233], [4.571, 6.675, 5.612], [6.017, 2.934, 6.375], [1.333, 4.062, 6.616], [6.549, 1.775, 11.592], [1.551, 9.211, 12.818], [9.863, 7.753, 12.87], [3.74, 9.726, 11.376], [9.097, 10.41, 7.591], [10.017, 3.957, 14.07], [2.568, 8.235, 5.631], [2.499, 1.547, 10.635], [8.727, 3.839, 7.26], [9.372, 10.276, 13.138], [6.862, 1.286, 10.042], [7.56, 3.459, 6.171], [9.46, 8.861, 13.981], [10.188, 4.301, 6.623], [7.08, 3.277, 11.843], [1.618, 2.688, 5.781], [0.97, 7.788, 8.984], [1.533, 6.224, 9.131], [8.655, 1.159, 13.681], [4.386, 8.223, 7.708], [9.52, 2.534, 13.211], [6.209, 0.022, 7.627], [9.976, 0.856, 10.013], [0.701, 8.116, 7.449], [10.209, 9.089, 5.431], [0.803, 3.692, 10.499], [2.194, 3.061, 11.214], [6.171, 10.5, 5.997], [0.667, 1.459, 7.887], [7.813, 5.65, 10.86], [5.488, 5.346, 12.525], [4.221, 7.423, 10.212], [5.818, 1.536, 5.536], [7.659, 10.104, 5.421], [1.819, 3.884, 8.137], [4.148, 8.184, 6.085], [5.887, 1.155, 8.737], [1.2, 8.951, 6.145], [4.926, 4.071, 5.983], [9.696, 1.158, 8.477], [5.078, 9.391, 5.496], [10.499, 5.207, 13.137], [6.49, 4.738, 11.491], [1.77, 10.483, 6.157], [5.759, 2.565, 7.946], [2.344, 0.384, 14.929], [4.493, 2.638, 22.03], [0.493, 9.642, 20.441], [6.984, 4.349, 18.785], [3.68, 3.772, 15.281], [5.48, 9.716, 18.264], [7.159, 7.888, 20.927], [2.705, 5.522, 13.611], [4.495, 6.137, 22.029], [3.35, 0.889, 22.452], [9.205, 2.247, 17.53], [5.792, 7.887, 22.399], [1.734, 6.119, 16.774], [0.495, 6.14, 20.441], [5.743, 9.641, 20.443], [8.411, 1.058, 15.224], [0.54, 4.388, 22.396], [8.269, 2.638, 20.638], [8.271, 6.139, 20.636], [3.03, 4.504, 16.964], [6.934, 7.981, 18.726], [1.626, 9.474, 17.002], [4.092, 9.592, 16.737], [5.703, 6.168, 18.211], [2.497, 8.06, 14.856], [1.293, 0.833, 18.704], [8.599, 4.388, 22.449], [0.501, 6.138, 18.344], [5.74, 2.64, 20.443], [3.351, 7.889, 22.451], [2.05, 2.612, 17.071], [1.71, 7.824, 18.826], [0.49, 2.637, 20.438], [9.744, 2.637, 22.026], [3.348, 4.389, 22.454], [4.331, 6.209, 16.62], [5.79, 4.387, 22.399], [9.747, 9.637, 22.03], [6.777, 9.85, 16.785], [9.744, 6.137, 22.026], [0.543, 0.889, 22.398], [8.141, 4.128, 16.92], [1.908, 4.389, 20.925], [3.021, 9.639, 20.639], [2.717, 0.654, 16.88], [5.743, 6.138, 20.442], [8.274, 8.359, 14.938], [9.114, 10.046, 17.507], [1.713, 4.434, 18.823], [8.601, 0.89, 22.454], [4.495, 9.639, 22.028], [7.158, 0.888, 20.928], [7.266, 6.147, 16.892], [0.258, 9.454, 18.371], [8.04, 8.242, 16.904], [6.804, 2.565, 16.755], [3.018, 2.639, 20.64], [3.022, 6.137, 20.639], [5.681, 2.592, 18.386], [5.791, 0.89, 22.4], [1.907, 0.888, 20.924], [3.055, 7.845, 16.98], [4.507, 4.277, 18.27], [8.27, 9.639, 20.645], [1.91, 7.888, 20.925], [6.921, 0.906, 18.809], [8.601, 7.886, 22.453], [0.542, 7.89, 22.397], [7.157, 4.388, 20.925], [9.813, 4.6, 17.948], [1.334, 6.942, 13.334], [0.455, 2.756, 18.296], [10.302, 9.301, 11.47], [2.322, 2.888, 12.748], [1.325, 0.446, 9.591], [8.783, 4.295, 15.072], [3.735, 5.719, 11.874], [9.755, 7.638, 17.872], [4.632, 5.314, 14.289], [9.776, 2.443, 11.145], [2.348, 3.878, 14.146], [4.461, 7.855, 18.504], [9.313, 6.832, 11.294], [4.33, 1.102, 18.17], [7.994, 0.933, 16.954], [2.33, 7.164, 11.64]]}, "run_times": ["melt and quench of 2 cells with the learned potential PET-MAD, 64 runs (158 atoms): 1,994 to 8,509 s each on 4 vCPUs (AMD EPYC, Intel Xeon).", "r²SCAN relaxation, 126 runs (158 atoms): 89 to 1,089 s each on 16 vCPUs (AMD EPYC, Intel Xeon).", "HSE06 single point, 4 runs (158 atoms): 384 to 628 s each on 16 vCPUs (AMD EPYC, Intel Xeon)."]}